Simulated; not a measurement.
{"property": "capture of carriers at a defect's level", "host": "wurtzite GaN", "formula": "GaN", "space_group": "P6_3mc", "defect": "an interstitial N", "symbol": "N_i", "level": "(0/-1)", "series": ["Capture at the levels of N_i in wurtzite GaN", "Capture at the (0/-1) level of N_i in wurtzite GaN, alone and with a neighbouring defect", "Capture at the (0/-1) level of interstitials in wurtzite GaN", "Capture at the (0/-1) level of interstitial N, in several hosts"], "method": "Every value is calculated by DFT, and not measured, in our plane-wave PAW DFT code. Each is under its method's name: the screened hybrid HSE06; DD-r²SCAN, which is r²SCAN with a share of 1/ε∞ = 0.184 of unscreened exact exchange; the middle-range hybrid HISS; or plain r²SCAN, whose gap is too narrow. The cell has 156 sites, on r²SCAN's lattice, with one mean-value k-point and smooth cutoffs centred on 480 eV (HSE06 and HISS) and 510 eV (DD-r²SCAN and r²SCAN). Each charge's start came from a search of many sites, shapes and spins in r²SCAN and HSE06, on an earlier build. HSE06 relaxed those starts. To find two states that a downhill path joins, one charge's structure is then given the other charge and relaxed. Each method relaxed both states at those spins, and followed each along the line through the minima, with closed shells kept unpolarised. Lower electronic states were searched for at both minima's structures, and not at the other points. The points take a looser SCF tolerance than the default, which moved a test's energy by under 0.2 meV. Where the carrier leaves its orbital on the defect, the difference of the two curves is extended as a straight line. Levels have Kumagai and Oba's correction (Phys. Rev. B 89, 195205), and count from that method's own band edges. The ions beyond the cell are added, as a second vibration that a point charge displaces, to the relaxation energies, Huang–Rhys factors, light, barriers and cross-sections. Cross-sections follow Alkauskas, Yan and Van de Walle (Phys. Rev. B 90, 075202), on each method's anharmonic curves. All take HSE06's electron–phonon coupling with the bands within 26 meV of the edge, uncorrected for the cell's charge, and a point charge's Sommerfeld factor at HSE06's harmonic mean mass. That analysis is by our own code. There is no spin–orbit coupling, dispersion term, vibrational entropy or narrowing of the gap by vibrations.", "lab_check": {"result": "This kind missed most of the marks that were set before it was compared with measurements. Only its levels passed. The figures are HSE06's, mostly for Si, Ge and GaN, and no gate oxide or silicon nitride was checked.", "levels": "Passed in HSE06 and DD-r²SCAN, and missed in the other two. 55 of 57 were found, and missed by 0.13 eV on average (10% of the gap), and by up to 0.67. DD-r²SCAN's missed by 0.13, HISS's by 0.18 and r²SCAN's by 0.28. Differences within a host missed by 0.14 eV, which is 90% of their mean size, though those over 0.2 eV had the right sign in 93% of pairs. The only three in oxides (Ga₂O₃ and ZnO) were all about 0.4 eV too shallow (34 to 71% of their depth). HSE06's gaps of GaN and AlN are 8% too narrow, and the other hybrids' 5 to 16% too wide. Oxides' gaps may be further off.", "relaxation_energies": "Missed. 20 were too large by 0.17 eV on average (53% of the measured mean), as an offset and not a factor, and the other hybrids' were larger still. In GaN about 0.07 eV of that comes from how the measured ones are defined. Changes within a host were good to 28%, and those over 0.1 eV had the right sign in 96% of pairs. Ten phonon energies were 37% too low, largely as they leave out the ions beyond the cell.", "light": "Missed. All 16 energies were too low, by 0.45 eV on average (17%; DD-r²SCAN's missed by 12% and HISS's by 11%) and by up to 1.3 in ZnO, though changes over 0.2 eV within a host all had the right sign. Ten widths in GaN were within 11% on average, but their order was unreliable.", "cross_sections": "Missed badly. 30 of 44 got a value. The 16 that release under three times their relaxation energy were off by a median factor of 10, and by up to 10⁵. The other 14 were off by a median factor of about 6,000, and by up to 10¹⁰ or more, nearly all too low, as were all 7 at attractive centres.", "barriers": "Missed. The cross-sections' own had a value for only 11, which missed by 0.02 eV on average, or as much as their size. Of the 16 classical barriers on the curves, 8 were under 0.1 eV, and the rest were 0.12 to 2.3 eV. So a high barrier or a small cross-section here doesn't show that the real capture is slow."}, "known_error": "A random sample, of 69 levels of 25 defects, was repeated in HSE06 in a cell about twice as large, at one k-point. In gaps over 2 eV the levels moved by 0.3% of the gap on average, the relaxation energies by 1.5% of their mean and the barriers by 5% of theirs. In narrower gaps those were 1.3%, 7% and 27%, the last mostly in a few cases. Cross-sections typically moved under twofold, but at worst by over 10⁵ (in Ge). By the later, fuller set of those repeats, about one in nine distances between the minima, and one in seven Huang–Rhys factors, moved by 10% or more. Searching 26 crossings in all coordinates changed their barriers by about 20% of their mean, and lowered 5 by over 0.1 eV. In a small cell, VASP's HSE06 repeated 172 sums of the two relaxation energies to 0.3% of their mean in the wider gaps, and to 0.5% in the narrower. In one more it ended in another electronic state, and was 55% higher. A barrier that rests on an extended curve is rough. Searching 61 defects again, with three times the random moves, found a lower state at 7 of their 183 stable charges (4%).", "definitions": "Q is the mass-weighted distance along the straight line from the higher charge's minimum (x = 0) to the lower's (x = 1). A charge's relaxation energy is its energy at the other's structure above its own minimum. Its phonon energy is from the cell's curvature along Q about that minimum, and its Huang–Rhys factor counts the phonons in its relaxation. A barrier on the curves is the least classical energy at which the two states meet, with the carrier at its band's edge. Tunnelling or a crossing off the line can make a real activation energy far lower, and a repulsive centre's field adds to it. Marcus's is (released − λ)²/4λ, for the mean relaxation energy λ, where the two are within twofold. A capture is inverted if it releases more than the final charge's relaxation energy. Light's energies are vertical ones, between the level and that band's edge. They're given where they lie in the gap and both charges keep the carrier on the defect, and don't show that it glows. A width is at half height, for a Gaussian. It takes one vibration along the line for all those in the cell, and so is narrower than they would give wherever soft and stiff ones both take part. A cross-section is for direct capture by many phonons alone, into one final structure, and is the coefficient over √(3kT/m), with the density-of-states mass. It leaves out capture through excited or hydrogen-like states, other vibrations, Auger capture and light, so a real one can be far larger. The carrier is taken to be in its band, though many oxides trap holes by themselves. A host's atom between the sites, with an empty site beside it, has sometimes just swung aside by about 1 Å, with its bonds whole. A small v is a vacancy.", "band_gap_eV": {"HSE06": 3.21, "DD-r²SCAN": 3.69, "HISS": 4.06, "r²SCAN": 2.36}, "level_above_valence_band_eV": {"HSE06": 2.6, "DD-r²SCAN": 2.87, "HISS": 3.02, "r²SCAN": 2.05}, "distance_between_the_minima_u½Å": {"HSE06": 1.45, "DD-r²SCAN": 1.51, "HISS": 1.6, "r²SCAN": 1.38}, "longest_move_of_an_atom_Å": {"HSE06": 0.11, "DD-r²SCAN": 0.11, "HISS": 0.13, "r²SCAN": 0.1}, "part_of_each_relaxation_energy_from_ions_beyond_the_cell_eV": 0.14, "states": [{"charge": 0, "net_spin_μB": 1, "structure_in_HSE06": "One N lies 0.75 Å from a 4-fold site of N, with 1 N at 1.34 Å and 2 Ga at 1.89 Å. Of the host's other atoms, these have drawn apart: Ga–N from 1.95 to 2.63 Å and Ga–N from 1.95 to 2.64 Å.", "relaxation_energy_eV": {"HSE06": 0.72, "DD-r²SCAN": 0.75, "HISS": 0.79, "r²SCAN": 0.67}, "phonon_energy_meV": {"HSE06": 49, "DD-r²SCAN": 48, "HISS": 47, "r²SCAN": 49}, "Huang_Rhys_factor": {"HSE06": 13.0, "DD-r²SCAN": 14.0, "HISS": 15.0, "r²SCAN": 12.0}}, {"charge": -1, "net_spin_μB": 0, "structure_in_HSE06": "One N lies 0.82 Å from a 4-fold site of N, with 1 N at 1.44 Å and 3 Ga at 1.84 to 2.27 Å. Of the host's other atoms, these have drawn apart: Ga–N from 1.95 to 2.62 Å and Ga–N from 1.95 to 2.62 Å.", "relaxation_energy_eV": {"HSE06": 0.72, "DD-r²SCAN": 0.74, "HISS": 0.77, "r²SCAN": 0.67}, "phonon_energy_meV": {"HSE06": 48, "DD-r²SCAN": 47, "HISS": 46, "r²SCAN": 48}, "Huang_Rhys_factor": {"HSE06": 14.0, "DD-r²SCAN": 14.0, "HISS": 15.0, "r²SCAN": 12.0}}], "electron_capture": {"reaction": "N_i(0) + e⁻ → N_i(-1)", "centre": "neutral", "energy_released_eV": {"HSE06": 0.61, "DD-r²SCAN": 0.83, "HISS": 1.04, "r²SCAN": 0.31}, "barrier_on_the_curves_eV": {"HSE06": 0.0, "DD-r²SCAN": 0.0, "HISS": 0.02, "r²SCAN": 0.05}, "Marcus's_barrier_eV": {"HSE06": 0.0, "DD-r²SCAN": 0.0, "HISS": 0.02, "r²SCAN": 0.05}, "emitted_light_eV": {"DD-r²SCAN": 0.09, "HISS": 0.26}, "absorbed_light_that_frees_the_carrier_eV": {"HSE06": 1.34, "DD-r²SCAN": 1.57, "HISS": 1.83, "r²SCAN": 0.98}, "doubts_on_the_cross_section": "The coupling along the line is very weak, as it is where symmetry forbids it, so other vibrations, or a band just past the edge, may carry the capture.", "direct_multiphonon_cross_section_at_300_K_cm²": {"HSE06": 1.6e-19, "DD-r²SCAN": 2e-19, "HISS": 1.4e-19, "r²SCAN": 2.7e-20}, "its_range_among_the_hybrids_in_decades": 0.2, "in_HSE06": {"coupling_eV_per_u½Å": 0.0003, "coupling_taken_at": "N_i(-1)", "Sommerfeld_factor_at_300_K": 1.0, "coefficient_at_300_K_cm³_per_s": 4.1e-12, "cross_section_cm²": {"150 K": 2.4e-19, "450 K": 1.1e-19}, "its_activation_energy_near_300_K_eV": -0.02}}, "hole_capture": {"reaction": "N_i(-1) + h⁺ → N_i(0)", "centre": "attractive", "energy_released_eV": {"HSE06": 2.6, "DD-r²SCAN": 2.87, "HISS": 3.02, "r²SCAN": 2.05}, "Marcus's_barrier_eV": {"HSE06": 1.22, "DD-r²SCAN": 1.52, "HISS": 1.6, "r²SCAN": 0.72}, "emitted_light_eV": {"HSE06": 1.87, "DD-r²SCAN": 2.12, "HISS": 2.23, "r²SCAN": 1.38}, "its_width_at_0_K_eV": {"HSE06": 0.47, "DD-r²SCAN": 0.48, "HISS": 0.48, "r²SCAN": 0.45}, "absorbed_light_that_frees_the_carrier_eV": {"DD-r²SCAN": 3.6, "HISS": 3.79}, "doubts_on_the_cross_section": "In HSE06 the capture releases over three times its relaxation energy, where one vibration gives far too little, and other routes usually take over. An attractive centre often captures much faster through its hydrogen-like states.", "direct_multiphonon_cross_section_at_300_K_cm²": {"HSE06": 2.4e-24, "DD-r²SCAN": "under 1e-24", "HISS": "under 1e-24", "r²SCAN": 7.5e-21}, "in_HSE06": {"coupling_eV_per_u½Å": 0.011, "coupling_taken_at": "N_i(0)", "Sommerfeld_factor_at_300_K": 12.0, "coefficient_at_300_K_cm³_per_s": 2.4e-17, "cross_section_cm²": {"150 K": "under 1e-24", "450 K": 2.2e-23}, "its_activation_energy_near_300_K_eV": 0.11}}, "agreement_between_methods": {"the_level_lies": {"in the gap's upper half": "HSE06, DD-r²SCAN, HISS and r²SCAN"}, "the_lower_barrier_on_the_curves_is": {"the electron's": "HSE06, DD-r²SCAN, HISS and r²SCAN"}, "the_electron's_capture_is": {"not inverted": "HSE06 and r²SCAN", "inverted": "DD-r²SCAN and HISS"}, "the_hole's_capture_is": {"inverted": "HSE06, DD-r²SCAN, HISS and r²SCAN"}, "range_of_λ_among_the_hybrids_as_percent_of_its_mean": 8}, "atoms_in_HSE06": {"orbital_that_takes_the_carrier": "By Löwdin's projections at x = 0.5 and one k-point, which can make like atoms differ, it has 56% on N2 (mostly p) and 17% on N1 (mostly p), and 1% on the half of the atoms that is furthest from the defect.", "bonds_and_near_distances_that_change_most_Å_from_0_to_-1": ["Ga3–N1 2.424 → 2.273", "N1–N2 1.340 → 1.436", "Ga3–N3 2.066 → 2.158", "Ga5–N2 1.897 → 1.815", "Ga4–N2 1.884 → 1.819", "Ga2–N1 1.894 → 1.841"], "columns": "atom | place at x = 0, in Å from the defect's middle | move to x = 1, in Å | moments at x = 0 and 1, in μB | Bader charges likewise", "nearest_atoms": ["N1 | 0.00 0.00 0.00 | -0.03 0.02 0.05 | 0.20 0.00 | -1.03 -1.18", "N2 | 0.81 -0.46 -0.96 | 0.02 -0.01 -0.02 | 0.53 0.00 | -0.82 -1.17", "Ga1 | -1.49 -1.16 0.13 | 0.03 0.02 -0.01 | 0.04 0.00 | 1.70 1.70", "Ga2 | 0.27 1.87 0.13 | 0.00 -0.03 -0.01 | 0.04 0.00 | 1.70 1.70", "Ga3 | 0.33 -0.19 2.39 | -0.01 0.01 -0.10 | 0.00 0.00 | 1.72 1.72", "Ga4 | 2.21 -1.27 0.00 | -0.04 0.02 -0.04 | 0.02 0.00 | 1.70 1.70", "Ga5 | 0.41 -0.23 -2.80 | 0.01 -0.01 0.07 | 0.03 0.00 | 1.69 1.69", "N3 | 0.34 -0.20 4.46 | 0.00 0.00 -0.01 | 0.00 0.00 | -1.68 -1.68"]}, "curves_in_HSE06": {"columns": "x | Q in u½Å | the cell's energy in eV above its own minimum, of N_i(0) | of N_i(-1). Brackets mark a point that the curve leaves out, as one charge's electrons are changing their state there or before it, and a dash one that wasn't obtained.", "points": ["-1.99 | -2.90 | 2.606 | –", "-1.49 | -2.16 | 1.411 | (3.351)", "-0.99 | -1.43 | 0.609 | 2.249", "-0.49 | -0.71 | 0.144 | 1.268", "0.00 | 0.00 | 0.000 | 0.576", "0.25 | 0.36 | 0.037 | 0.325", "0.50 | 0.73 | 0.147 | 0.145", "0.75 | 1.09 | 0.329 | 0.036", "1.00 | 1.45 | 0.581 | 0.000", "1.49 | 2.17 | 1.279 | 0.142", "2.01 | 2.92 | 2.293 | 0.605", "2.53 | 3.67 | 3.589 | 1.408", "3.06 | 4.44 | (5.013) | 2.612"]}, "host_crystal": {"primitive_cell_Å": ["3.1839 0.0000 0.0000", "-1.5920 2.7574 0.0000", "0.0000 0.0000 5.1846"], "supercell_matrix": [[3, -1, 1], [-2, -3, 2], [1, -2, -2]], "nearest_image_Å": 12.6, "means_over_directions_in_r²SCAN": {"optical_permittivity": 5.43, "static_permittivity": 9.95, "mean_longitudinal_optical_phonon_meV": 91}, "masses_of_one_band_and_valley_in_HSE06": {"electron": {"density_of_states": 0.2, "harmonic_mean": 0.2}, "hole": {"density_of_states": 1.4, "harmonic_mean": 0.51}}}, "run_times": ["HSE06 relaxation and search for lower electronic states in our DFT code, 3 runs (157 atoms): 18 to 24 s each on one H200.", "HSE06 in our DFT code: both charges' relaxations, the points of both curves, and the searches for lower electronic states (157 atoms): 158 s on one H200.", "HSE06 relaxation of the perfect supercell, and band edges in the primitive cell, in our DFT code (156 atoms): 19 s on one H200.", "HSE06 electron–phonon couplings with the band edges in our DFT code (157 atoms): 108 s on one H200.", "DD-r²SCAN in our DFT code: both charges' relaxations, the points of both curves, and the searches for lower electronic states (157 atoms): 229 s on one H200.", "DD-r²SCAN relaxation of the perfect supercell, and band edges in the primitive cell, in our DFT code (156 atoms): 17 s on one H200.", "HISS in our DFT code: both charges' relaxations, the points of both curves, and the searches for lower electronic states (157 atoms): 200 s on one H200.", "HISS relaxation of the perfect supercell, and band edges in the primitive cell, in our DFT code (156 atoms): 28 s on one H200.", "r²SCAN in our DFT code: both charges' relaxations, the points of both curves, and the searches for lower electronic states (157 atoms): 856 s on 32 vCPUs (Intel Xeon).", "r²SCAN relaxation of the perfect supercell, and band edges in the primitive cell, in our DFT code (156 atoms): 12 s on one H200."]}